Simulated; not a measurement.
{"formula": "Ba3Gd4O9", "space_group": "R32", "property": "phonon spectrum", "method": {"name": "harmonic phonons by finite displacements in r²SCAN", "program": "Our DFT code for the forces and phonopy 4.13 for the interpolation, with our own scripts for the force constants and sums", "known_error": "In our tests of r²SCAN, 11 of 136 crystals with a measured structure had an imaginary mode, and in 7 crystals whose lowest mode was at 20i to 73i cm⁻¹, VASP's lay within 9 cm⁻¹ of it."}, "notes": ["The force constants are from frozen waves at 4 distinct wavevectors, on a superlattice that is at least 12 Å across.", "The LO–TO splitting is from Born charges and ε∞ found by perturbation theory in our DFT code with PBEsol, on the crystal as relaxed in PBEsol, so the longitudinal modes and the highest frequency are less sure than the rest.", "The zone's boundary is listed only where a wave doubles the cell.", "The dispersion's lines are in the reciprocal axes of the conventional cell, and run from Γ up to the wave that doubles the primitive cell. A point with * is interpolated, which is least sure for the lowest branches, and can make a real mode imaginary. At ζ = 0 the longitudinal modes have their shift for that direction.", "A negative frequency is an imaginary one.", "Wavevectors q are in the reciprocal axes of the conventional cell.", "The remaining notes are on the crystal's structure and ground state.", "The gap in r²SCAN is typically 20 to 30% too narrow, by our tests.", "r²SCAN can choose the wrong magnetic order, or give one to a crystal that really has none."], "caution": "Some of these results are doubtful; see the notes after them.", "values": {"has_imaginary_modes": true, "most_imaginary_frequency_cm-1": -24, "most_imaginary_at": "q = (0, 1/2, 1)", "highest_frequency_cm-1": 644, "optical_frequencies_at_gamma_cm-1": [-14, 72, 72, 77, 77, 97, 107, 107, 109, 125, 131, 131, 138, 138, 152, 152, 156, 180, 180, 184, 186, 189, 189, 208, 208, 216, 220, 255, 266, 266, 304, 304, 312, 312, 354, 371, 403, 403, 448, 448, 458, 458, 513, 587, 644], "frequencies_at_zone_boundary_cm-1": {"q = (0, 1/2, 1)": [-24, 30, 45, 56, 66, 75, 76, 83, 85, 98, 102, 102, 128, 130, 132, 134, 138, 144, 146, 166, 173, 179, 183, 195, 203, 205, 226, 230, 243, 247, 254, 260, 270, 294, 300, 310, 345, 379, 387, 401, 433, 445, 451, 458, 532, 555, 588, 620], "q = (1/2, 0, 1/2)": [-19, 36, 38, 65, 68, 75, 75, 79, 83, 96, 106, 114, 114, 118, 122, 138, 140, 148, 150, 167, 171, 177, 181, 194, 201, 213, 219, 229, 241, 248, 257, 270, 280, 296, 300, 305, 357, 371, 385, 415, 423, 432, 439, 468, 538, 556, 603, 610], "q = (0, 0, 3/2)": [29, 36, 36, 47, 47, 85, 96, 99, 99, 101, 106, 106, 118, 118, 121, 150, 152, 152, 162, 162, 171, 171, 171, 186, 186, 204, 208, 208, 211, 256, 270, 270, 290, 290, 321, 321, 338, 366, 413, 413, 416, 427, 427, 468, 468, 571, 619, 630]}, "dispersion_cm-1": {"(ζ, 0, 0)": {"ζ = 0": [-14, 0, 0, 0, 72, 76, 77, 77, 97, 107, 109, 115, 125, 131, 133, 138, 140, 152, 154, 156, 180, 184, 185, 186, 189, 197, 208, 216, 217, 220, 255, 266, 304, 304, 312, 312, 327, 354, 371, 403, 446, 448, 457, 458, 513, 543, 587, 644], "ζ = 3/4*": [-3, 41, 57, 60, 68, 79, 83, 87, 90, 94, 101, 108, 113, 117, 119, 138, 148, 154, 157, 164, 173, 176, 183, 186, 197, 210, 213, 226, 240, 245, 250, 265, 283, 290, 311, 322, 337, 376, 378, 415, 425, 427, 455, 468, 499, 563, 603, 625], "ζ = 3/2": [-24, 30, 45, 56, 66, 75, 76, 83, 85, 98, 102, 102, 128, 130, 132, 134, 138, 144, 146, 166, 173, 179, 183, 195, 203, 205, 226, 230, 243, 247, 254, 260, 270, 294, 300, 310, 345, 379, 387, 401, 433, 445, 451, 458, 532, 555, 588, 620]}, "(ζ, ζ, 0)": {"ζ = 0": [-14, 0, 0, 0, 72, 76, 77, 77, 97, 107, 109, 115, 125, 131, 133, 138, 140, 152, 154, 156, 180, 184, 185, 186, 189, 197, 208, 216, 217, 220, 255, 266, 304, 304, 312, 312, 327, 354, 371, 403, 446, 448, 457, 458, 513, 543, 587, 644], "ζ = 1/3*": [-21, 51, 54, 61, 61, 67, 68, 79, 83, 95, 105, 108, 120, 121, 132, 140, 143, 153, 159, 161, 168, 172, 179, 199, 205, 216, 220, 234, 239, 253, 256, 262, 272, 287, 303, 314, 343, 375, 387, 411, 432, 437, 444, 455, 548, 549, 604, 605], "ζ = 1/2": [-24, 30, 45, 56, 66, 75, 76, 83, 85, 98, 102, 102, 128, 130, 132, 134, 138, 144, 146, 166, 173, 179, 183, 195, 203, 205, 226, 230, 243, 247, 254, 260, 270, 294, 300, 310, 345, 379, 387, 401, 433, 445, 451, 458, 532, 555, 588, 620]}, "(0, 0, ζ)": {"ζ = 0": [0, 0, 0, 39, 72, 72, 77, 77, 97, 107, 107, 111, 125, 131, 131, 138, 138, 152, 152, 159, 180, 180, 185, 186, 189, 189, 208, 208, 216, 255, 266, 266, 304, 304, 312, 312, 354, 356, 403, 403, 406, 448, 448, 458, 458, 579, 587, 644], "ζ = 3/4*": [21, 22, 33, 54, 59, 59, 88, 91, 93, 105, 107, 115, 123, 123, 126, 145, 147, 156, 157, 157, 167, 175, 179, 181, 192, 204, 207, 209, 211, 255, 266, 270, 290, 301, 316, 320, 344, 362, 405, 409, 412, 436, 439, 465, 465, 573, 602, 640], "ζ = 3/2": [29, 36, 36, 47, 47, 85, 96, 99, 99, 101, 106, 106, 118, 118, 121, 150, 152, 152, 162, 162, 171, 171, 171, 186, 186, 204, 208, 208, 211, 256, 270, 270, 290, 290, 321, 321, 338, 366, 413, 413, 416, 427, 427, 468, 468, 571, 619, 630]}}, "density_of_states": {"bin_width_cm-1": 40, "percent_of_modes": [1, 11, 13, 12, 11, 9, 8, 7, 3, 4, 6, 5, 1, 3, 2, 3, 0], "percent_imaginary": 1.8}, "mean_frequency_cm-1": null, "zero_point_energy_meV_per_atom": null, "vibrational_entropy_J_per_K_mol_atoms": null, "isochoric_heat_capacity_J_per_K_mol_atoms": null}, "structure": {"cell": {"a": 6.166, "c": 25.814}, "sites": [["Ba", "3a", 0, 0, 0], ["Ba", "6c", 0, 0, 0.4163], ["Gd", "6c", 0, 0, 0.1557], ["Gd", "6c", 0, 0, 0.2818], ["O", "9d", 0.4266, 0, 0], ["O", "18f", 0.0134, 0.5805, 0.4438]], "relaxed_in": "r²SCAN", "starting_structure": "a calculated one, made by putting other elements into a structure from the Materials Project or the Crystallography Open Database and relaxing it with the learned potential PET-OMat"}, "ground_state": {"method": "r²SCAN", "program": "our DFT code", "energy_above_hull_meV_per_atom": 33, "magnetic_order": "antiferromagnetic", "kind_of_order_is_decided_in_this_method": false}, "notes_on_the_results": {"notes": ["There are imaginary modes at 3 of the 4 wavevectors that were calculated. The lowest calculated mode is 24i cm⁻¹ at q = (0, 1/2, 1). It has 93% of its kinetic energy on Ba, and moves the atoms mostly along c. Ba moves furthest. So the crystal would probably distort at 0 K, unless zero-point motion prevents it. Heat can make such a structure stable, which harmonic phonons can't show.", "The optical frequencies at Γ are without the shift of the longitudinal modes, which takes none above the highest.", "The sums over the modes don't count as values, since they need every mode to be real. With every imaginary mode, which is 1.8% of all, taken as a real one of the same size, the sums over the zone give a mean frequency of 236 cm⁻¹, a zero-point energy of 43.9 meV per atom, and at 298 K an entropy of 29.8 and a heat capacity of 21.8 J/(K·mol of atoms).", "The forces are those of its calculated antiferromagnetic order at 0 K.", "The remaining notes are on the crystal's structure and ground state.", "The magnetic order is undecided, since the lowest states are too close to rank with confidence.", "The gap depends on the order: in r²SCAN and on the same k-points, another state, with a net moment of 14.0 μB per formula unit, has a gap that is 0.19 eV narrower."]}, "run_times": {"this_property": ["Our DFT code, r²SCAN single point, 19 runs (16 atoms, 32 k-points, spin-polarised): 36 to 60 s each on 4 vCPUs (AMD EPYC), summing to 18 min.", "Our DFT code, r²SCAN single point, 60 runs (32 atoms, 16 k-points, spin-polarised): 31 to 47 s each on 16 vCPUs (AMD EPYC), summing to 39 min.", "Our DFT code, PBEsol single point (16 atoms, 32 k-points, spin-polarised): 16 s on 4 vCPUs (AMD EPYC).", "Our DFT code, PBEsol single point (16 atoms, 196 k-points, spin-polarised): 24 s on 16 vCPUs (AMD EPYC).", "Our DFT code, PBEsol relaxation (16 atoms, 32 k-points, spin-polarised, 6 steps): 16 s on 16 vCPUs (AMD EPYC).", "Our DFT code, PBEsol single point with band energies, 2 runs (16 atoms, 196 k-points, spin-polarised): 24 s (bands at 25 k-points) and 28 s (bands at 51 k-points) on 16 vCPUs (AMD EPYC).", "Our DFT code, PBEsol DFPT permittivity and Born charges with their ground state (16 atoms, 108 k-points, 144-point k-mesh for the field's response in a reduced basis, spin-polarised): 5.0 min on 16 vCPUs (AMD EPYC).", "phonopy, phonon spectrum and thermal properties from given force constants (16 atoms): 5 s on 4 vCPUs (AMD EPYC).", "phonopy, phonon density of states from given force constants (16 atoms): 3 s on 4 vCPUs (AMD EPYC).", "phonopy, phonon dispersion from given force constants (16 atoms): 2 s on 4 vCPUs (AMD EPYC).", "Together these used 13 vCPU-hours."]}}